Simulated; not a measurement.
{"formula": "Y6Si2C", "space_group": "P2_1/c", "property": "relaxed structure and formation energy", "method": {"name": "r²SCAN", "program": "dft", "known_error": "On alloys and other crystals with few anions or none in our tests, it missed measured formation enthalpies by 0.05 eV per atom and volumes by 1.5% on average. Its competing phases and elements may have used any of our builds. Put on one zero, their energies agreed within 0.13 meV per atom in nine of ten, but about one magnetic run in fifty ended in another state."}, "notes": ["A learned potential took the relaxation's first steps, and DFT finished it. No distortion of lower symmetry was looked for, except any that an order of spins or orbitals brings, so the crystal may be unstable against one.", "The hull is built from a list of measured and predicted phases of these elements, in the same method. Most of those were relaxed by a learned potential and then loosely by DFT, which in a few left the potential's cell as it was.", "In our tests the cohesive energies of 22 transition metals missed by 0.4 eV per atom on average, and a compound carries its elements' errors in proportion.", "The states at the Fermi level are averaged over about 0.1 eV.", "A label such as Y1 counts that element's sites, in the structure's order.", "The formation energy is relative to hcp Y (ferromagnetic in r²SCAN, unlike the real metal; the moments lower that metal by about 40 meV per Y atom), diamond Si and graphite.", "Our list of phases has no other structure of this formula, so none was compared.", "r²SCAN can give a metal moments that are too large, or that the real one lacks, and can choose the wrong order."], "caution": "Some of these results are doubtful; see the notes after them.", "structure": {"cell": {"a": 6.331, "b": 7.518, "c": 11.256, "beta": 122.52}, "sites": [["Y", "4e", 0.1241, 0.0334, 0.246], ["Y", "4e", 0.2032, 0.6965, 0.0545], ["Y", "4e", 0.3761, 0.1671, 0.0554], ["Si", "4e", 0.3108, 0.1115, 0.7505], ["C", "2a", 0, 0, 0]], "relaxed_in": "r²SCAN", "before_relaxation": {"source": "a calculated one from the Alexandria database", "space_group": "P2_1/c", "cell": {"a": 6.276, "b": 7.662, "c": 11.168, "beta": 123.25}, "sites": [["Y", "4e", 0.1346, 0.034, 0.2498], ["Y", "4e", 0.2011, 0.7016, 0.0542], ["Y", "4e", 0.3824, 0.163, 0.0568], ["Si", "4e", 0.3063, 0.113, 0.7441], ["C", "2a", 0, 0, 0]]}}, "values": {"formation_energy_eV_per_atom": -0.588, "energy_above_hull_meV_per_atom": 16, "cohesive_energy_eV_per_atom": 5.22, "band_gap_eV": 0.0, "states_at_fermi_level_per_eV_per_atom": 0.61, "unenhanced_sommerfeld_coefficient_mJ_per_K2_per_mol_of_atoms": 1.45, "density_g_per_cm3": 4.42, "volume_Å3_per_atom": 25.1, "magnetic_order": "ferromagnetic", "kind_of_order_is_decided_in_this_method": false, "net_moment_μB_per_formula_unit": 3.37, "dimensions_of_bonding": 3, "is_polar": false, "nearest_neighbours_Å": {"Y–C": 2.45, "Y–Si": 2.9}, "neighbours": {"Y1": "1 C at 2.45 Å, 3 Si (1 at 2.91, 1 at 2.98 and 1 at 3.72 Å) and 8 Y at 3.44 to 3.87 Å", "Y2": "1 C at 2.53 Å, 3 Si (1 at 3.01, 1 at 3.02 and 1 at 3.28 Å) and 9 Y at 3.34 to 3.80 Å", "Y3": "1 C at 2.46 Å, 3 Si (1 at 2.90, 1 at 2.96 and 1 at 3.26 Å) and 8 Y at 3.34 to 3.72 Å", "Si": "9 Y (8 at 2.90 to 3.28 and 1 at 3.72 Å)", "C": "6 Y (2 at 2.45, 2 at 2.46 and 2 at 2.53 Å) [CY₆ octahedron, angles 84 to 96°]"}, "lowest_mixture_of_other_formulas": [{"formula": "Y5Si3", "space_group": "P6_3/mcm", "share_of_atoms": 0.593, "formation_energy_eV_per_atom": -0.784, "structure_is_from": "the Materials Project"}, {"formula": "Y2C", "space_group": "R-3m", "share_of_atoms": 0.333, "formation_energy_eV_per_atom": -0.418, "structure_is_from": "the Materials Project"}, {"formula": "Y", "share_of_atoms": 0.074}], "energy_above_that_mixture_meV_per_atom": 16}, "notes_on_the_results": {"notes": ["The relaxed crystal is itself among the listed phases, one from Alexandria.", "The magnetic order is undecided, since a rougher run with opposed spins, which are slight within the atomic spheres, ended near or below parallel spins and wasn't followed up."]}, "run_times": {"relaxation_and_ground_state": ["The learned potential PET-MAD, first guess at the structure, which DFT may not use (18 atoms): 15 s on 4 vCPUs (AMD EPYC).", "r²SCAN single point (18 atoms, 24 k-points, spin-polarised): 34 s on 4 vCPUs (AMD EPYC).", "r²SCAN single point, 21 runs: from 11 s (18 atoms, 120 k-points, light settings) to 2.6 min (36 atoms, 63 k-points, spin-polarised, light settings) on 16 vCPUs (AMD EPYC), summing to 17 min.", "r²SCAN relaxation, 2 runs (spin-polarised, 6 steps): 40 s (18 atoms, 90 k-points) and 68 s (36 atoms, 48 k-points) on 16 vCPUs (AMD EPYC).", "r²SCAN single point with band energies (18 atoms, 192 k-points, bands at 168 k-points, spin-polarised): 58 s on 16 vCPUs (AMD EPYC).", "Together these used 5.4 vCPU-hours."]}}